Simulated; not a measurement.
{"formula": "SbF3", "space_group": "Ama2", "property": "relaxed structure and ground state", "method": {"name": "PBE+D3", "program": "dft", "in_general": "The crystal is relaxed with density functional theory in a plane-wave PAW code, using PBE+D3, with spin. That is PBE, a GGA functional, with the D3(BJ) correction for dispersion forces. DFT starts from a learned potential's guess (PET-MAD or PET-OMat) where that lies near the starting structure, and from the starting structure too where the guess goes far. A few collinear magnetic orders are tried wherever a moment survives, and the relaxation keeps the starting symmetry unless such an order lowers it. All this is at 0 K, for perfectly ordered crystals, without zero-point energy, spin–orbit coupling or a Hubbard U."}, "structure": {"cell": {"a": 7.154, "b": 7.458, "c": 4.978}, "sites": [["Sb", "4b", 0.25, 0.2139, 0], ["F", "4b", 0.25, 0.4604, 0.156], ["F", "8c", 0.0647, 0.3051, 0.732]], "relaxed_in": "PBE+D3", "starting_structure": "a measured one from the Crystallography Open Database", "before_relaxation": {"space_group": "Ama2", "cell": {"a": 7.26, "b": 7.46, "c": 4.95}, "sites": [["Sb", "4b", 0.25, 0.2138, 0], ["F", "4b", 0.25, 0.4474, 0.153], ["F", "8c", 0.0685, 0.294, 0.7398]]}}, "values": {"volume_Å3_per_atom": 16.6, "density_g_per_cm3": 4.47, "formation_energy_eV_per_atom": -2.319, "band_gap_eV": 4.51, "least_direct_gap_eV": 4.79, "magnetic_order": "none"}, "measured": ["Measured at an unlisted temperature: a = 7.260 Å, b = 7.460 Å and c = 4.950 Å (Journal of the Chemical Society A: Inorganic, Physical, Theoretical, page 2751, 1970; COD 1527327). The relaxed volume is 0.9% smaller. In the measured cell, the relaxed fractional coordinates put every atom within 0.11 Å of its measured place. One Sb atom's 3 nearest F in the measured crystal lie at a mean of 1.92 Å, and in the relaxed one the same atoms lie at a mean of 2.00 Å. Either the calculation or the measurement may be at fault, since published coordinates are often much less sure than the cell."], "notes_on_the_results": {"notes": ["Relaxed SbF₃: space group Ama2, 8 atoms in the primitive cell, 16.60 Å³ per atom, 4.47 g/cm³", "Neighbours: Sb has 6 F (3 at 2.00, 2 at 2.53 and 1 at 2.55 Å) [SbF₃ trigonal pyramid]. F1 has 2 Sb at 2.00 and 2.55 Å (161° apart). F2 has 2 Sb at 2.00 and 2.53 Å (151° apart).", "The strongest bonds, judged by their lengths, form separate SbF₃ groups, and the shortest contact between those is Sb–F at 2.53 Å.", "Formation energy: −2.319 eV per atom, from rhombohedral Sb (space group R-3m) and F₂ molecules.", "Magnetism: no moments survive from a start with parallel spins.", "Band gap (PBE+D3): 4.51 eV, indirect, from the zone-boundary point k = (0, 1, 0) to Γ. The least direct gap is 4.79 eV, at a point near k = (0.2, 0.84, 0). Here k is in the reciprocal axes of the conventional cell."]}, "run_times": {"this_calculation": ["PBE+D3 single point (8 atoms, 96 k-points, spin-polarised): 9 s on 4 vCPUs (AMD EPYC).", "PBE+D3 relaxation, 2 runs (8 atoms): 12 s (288 k-points, 2 steps) and 14 s (96 k-points, 10 steps) on 4 vCPUs (AMD EPYC).", "PBE+D3 single point with band energies, 3 runs (8 atoms, 60 k-points): from 6 s (bands at 10 k-points) to 13 s (bands at 78 k-points) on 4 vCPUs (AMD EPYC), summing to 26 s.", "s-dftd3, D3 dispersion energies at several volumes (8 atoms): 1 s on 4 vCPUs (AMD EPYC).", "Together these used 4.1 vCPU-minutes."]}}